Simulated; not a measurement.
{"formula": "BaLaZn4", "space_group": "Imm2", "property": "Bader charges", "method": {"name": "r²SCAN, with Bader's analysis of the density", "program": "our DFT code", "known_error": "In our tests on over 100 crystals, our DFT code's and VASP's mean charges of an element differed by 0.01 e in the median, and by about 0.3 e at most, in perchlorates, where our DFT code's match a calculation with all the electrons."}, "notes": ["Sites are numbered by element in the order of the structure's list, and are given only where an element's atoms differ by 0.05 e or more.", "A Bader charge is not an oxidation state: in a salt it's usually smaller, and in an alloy it also counts how the atoms share the space.", "Our own script averages the atoms' charges, and gives any maximum of the density on a bond between two like atoms of a non-metal or metalloid to those atoms.", "Electrons between the atoms, as in an electride, count as an atom's unless the density has a maximum there."], "values": {"mean_charges_e": {"Ba": 1.09, "La": 1.34, "Zn": -0.61}, "charges_of_unlike_sites_e": {"Zn1": -0.64, "Zn2": -0.57}, "mean_basin_volumes_Å3": {"Ba": 27.2, "La": 25.6, "Zn": 23.2}}, "structure": {"cell": {"a": 4.657, "b": 7.965, "c": 7.842}, "sites": [["Ba", "2a", 0, 0, 0], ["La", "2b", 0, 0.5, 0.0742], ["Zn", "4d", 0, 0.1778, 0.377], ["Zn", "4d", 0, 0.29, 0.7113]], "relaxed_in": "r²SCAN", "starting_structure": "a calculated one from the Open Quantum Materials Database"}, "ground_state": {"method": "r²SCAN", "program": "our DFT code", "energy_above_hull_meV_per_atom": 50, "magnetic_order": "none"}, "notes_on_the_results": {"notes": ["The remaining notes are on the crystal's structure and ground state.", "Another structure of this formula, one built by analogy with a form of LaScZn₄, in space group P6/mmm, lies 46 meV per atom below the crystal."]}, "run_times": {"this_property": ["Our DFT code, r²SCAN single point with Bader charges (6 atoms, 720 k-points): 40 s on 4 vCPUs (Intel Xeon)."]}}